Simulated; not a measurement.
{"formula": "KPuSn2Cl8", "space_group": "P-1", "property": "relaxed structure and formation energy", "method": {"name": "r²SCAN+U (U = 1 eV on Pu)", "program": "dft", "known_error": "On 18 oxides and halides of Np and Pu in our tests, each left out of the fit of its elements' energies, it missed measured formation enthalpies by 0.04 eV per atom on average, but, partly against estimated enthalpies, it put some halides 0.05 to 0.27 too low."}, "notes": ["A learned potential took the relaxation's first steps, and DFT finished it. No distortion of lower symmetry was looked for, except any that an order of spins or orbitals brings, so the crystal may be unstable against one.", "The values with spin–orbit coupling rest on a further run, with no atom moved and the spins started along c. All the others leave it out.", "The hull is built from a list of measured and predicted phases of these elements, in the same method. Most of those were relaxed by a learned potential and then loosely by DFT, which in a few left the potential's cell as it was.", "The energies of the metals with a U, and of O₂, F₂ and Cl₂, each have a shift that is fitted to measured formation enthalpies.", "The density takes Pu's mass number as 244.", "A label such as Cl1 counts that element's sites, in the structure's order.", "The formation energy is relative to bcc K, Pu's fitted energy, grey Sn and Cl₂'s fitted energy.", "Our list of phases has no other structure of this formula, so none was compared.", "The moments on plutonium are the spins alone, without the orbital moment, which opposes the spin and is usually as large or larger. The real moments on plutonium, and their order, may be quite different, or they may vanish. With five 5f electrons plutonium's real moment is about 1 μB at most, and with six it is zero, so a larger spin here doesn't mean a larger real moment.", "Plutonium has no stable isotope, so this crystal is radioactive.", "The formation energy isn't corrected for spin–orbit coupling.", "In our tests on NpO₂ and PuO₂, the gap in r²SCAN+U was 0.9 to 1.4 eV too narrow (against the measured gaps in McCleskey et al., J. Appl. Phys. 113, 013515, 2013).", "With spin–orbit coupling a gap in r²SCAN+U is usually too narrow, so it needn't be nearer the real one than the gap without.", "r²SCAN+U can choose the wrong magnetic order, or give one to a crystal that really has none."], "caution": "Some of these results are doubtful; see the notes after them.", "structure": {"cell": {"a": 6.201, "b": 6.797, "c": 9.148, "alpha": 87.06, "beta": 88.55, "gamma": 89.04}, "sites": [["K", "1a", 0, 0, 0], ["Pu", "1b", 0, 0, 0.5], ["Sn", "2i", 0.5109, 0.4923, 0.2459], ["Cl", "2i", 0.2149, 0.8148, 0.2789], ["Cl", "2i", 0.2508, 0.3297, 0.4564], ["Cl", "2i", 0.2666, 0.877, 0.7225], ["Cl", "2i", 0.2698, 0.3654, 0.0552]], "relaxed_in": "r²SCAN+U (U = 1 eV on Pu)", "before_relaxation": {"source": "a calculated one from the Alexandria database", "space_group": "P-1", "cell": {"a": 6.572, "b": 6.845, "c": 8.963, "alpha": 87.87, "beta": 88.92, "gamma": 88.33}, "sites": [["K", "1a", 0, 0, 0], ["Pu", "1b", 0, 0, 0.5], ["Sn", "2i", 0.4951, 0.4878, 0.2476], ["Cl", "2i", 0.2188, 0.8198, 0.2816], ["Cl", "2i", 0.249, 0.3168, 0.4644], ["Cl", "2i", 0.2534, 0.8619, 0.7202], ["Cl", "2i", 0.2814, 0.36, 0.0353]]}}, "values": {"formation_energy_eV_per_atom": -1.733, "energy_above_hull_meV_per_atom": 41, "band_gap_eV": 1.98, "gap_is_direct": true, "least_direct_gap_eV": 1.98, "density_g_per_cm3": 3.47, "volume_Å3_per_atom": 32.07, "magnetic_order": "ferromagnetic", "kind_of_order_is_decided_in_this_method": false, "net_moment_μB_per_formula_unit": 5.0, "band_gap_with_spin_orbit_eV": 1.77, "dimensions_of_bonding": 3, "is_polar": false, "nearest_neighbours_Å": {"Sn–Cl": 2.52, "Pu–Cl": 2.74, "K–Cl": 3.09}, "neighbours": {"K": "6 Cl (2 at 3.09, 2 at 3.11 and 2 at 3.14 Å) [KCl₆ octahedron, angles 71 to 109°]", "Pu": "6 Cl (4 at 2.74 and 2 at 2.76 Å) [PuCl₆ octahedron, angles 83 to 97°]", "Sn": "5 Cl at 2.52 to 3.16 Å [1 more Cl at 3.42 Å]", "Cl1 and Cl3": "1 Pu at 2.74 Å, 1 Sn at 2.85 to 2.86 Å and 1 K at 3.11 to 3.14 Å", "Cl2": "1 Sn at 2.69 Å and 1 Pu at 2.76 Å", "Cl4": "2 Sn at 2.52 and 3.16 Å and 1 K at 3.09 Å"}, "lowest_mixture_of_other_formulas": [{"formula": "SnCl2", "space_group": "Pnma", "share_of_atoms": 0.5, "formation_energy_eV_per_atom": -1.127, "structure_is_from": "the Materials Project"}, {"formula": "K2PuCl5", "space_group": "Pnma", "share_of_atoms": 0.333, "formation_energy_eV_per_atom": -2.403, "structure_is_from": "the Materials Project"}, {"formula": "PuCl3", "space_group": "P6_3/m", "share_of_atoms": 0.167, "formation_energy_eV_per_atom": -2.461, "structure_is_from": "the Materials Project"}], "energy_above_that_mixture_meV_per_atom": 41}, "notes_on_the_results": {"notes": ["The lowest orders that were compared lie within 1 meV per magnetic atom of each other, so in this method the crystal would order only below about 10 K, if at all, unless other pairs of spins couple more strongly.", "Through its 6 Cl, Pu shares corners with 6 Sn. Through its 5 Cl, Sn shares an edge with 1 Sn, and corners with 3 Pu. That count leaves out K.", "The magnetic order is undecided, since the lowest states are too close to rank with confidence.", "Occupations of the f shells' natural orbitals, out of 1 for each spin, with U = 1 eV on Pu: Pu, majority 1.00, 0.99 × 4, 0.07 × 2 and minority 0.04 × 2, 0.03, 0.02, 0.01 × 2, 0.00. These 5f orbitals are found without spin–orbit coupling, which would mix them, so the real states are combinations of them.", "The electrons with a U may settle in several states, and this is the lowest that a search found in this cell.", "The band gap is direct, at the zone-boundary point k = (0.5, 0.5, 0.5). Both edges of the gap belong to the majority spin. The valence bands are as high at the zone-boundary point k = (0.5, 0.5, 0), to within 0.01 eV. Here k is in the reciprocal axes of the conventional cell."]}, "run_times": {"relaxation_and_ground_state": ["The learned potential PET-OMat, first guess at the structure, which DFT may not use (12 atoms): 10 s on 4 vCPUs (AMD EPYC).", "r²SCAN+U single point, 8 runs (12 atoms, spin-polarised): from 66 s (18 k-points, light settings) to 9.3 min (24 k-points) on 4 vCPUs (Intel Xeon), summing to 22 min.", "r²SCAN+U single point, 10 runs (spin-polarised): from 31 s (24 atoms, 12 k-points, light settings) to 3.9 min (24 atoms, 48 k-points) on 16 vCPUs (Intel Xeon), summing to 16 min.", "r²SCAN+U search for the lowest filling of the orbitals, 2 runs (12 atoms, 8 k-points, spin-polarised, light settings): 68 s to 3.2 min each on 4 vCPUs (Intel Xeon).", "r²SCAN+U relaxation (12 atoms, 24 k-points, spin-polarised, 18 steps): 8.0 min on 16 vCPUs (Intel Xeon).", "r²SCAN+U single point with band energies, 3 runs (12 atoms, spin-polarised): from 19 s (18 k-points, bands at 17 k-points) to 98 s (96 k-points, bands at 44 k-points) on 16 vCPUs (Intel Xeon), summing to 3.4 min.", "r²SCAN+U+SOC single point with band energies, 2 runs (12 atoms, 18 k-points): 3.8 min (bands at 17 k-points) and 22 min (with a search for the band edges over many further k-points) on 16 vCPUs (Intel Xeon).", "Together these used 16 vCPU-hours."]}}